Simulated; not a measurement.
{"material": "P6₃/mmc Ta₄AlC₃(0001) on C2/m Ta₂Te₃(20-1)", "family": "joints between two conductors", "design": {"substrate": "Ta2Te3", "film": "Ta4AlC3", "fit": 1}, "method": "One abrupt interface between two stoichiometric slabs in vacuum, at 0 K, with the film strained to the substrate. Indices are on the axes of each space group's standard setting. Each crystal was relaxed beforehand in r²SCAN+rVV10 in VASP. The learned potential PET-MAD ranked its faces and endings, and with D3 chose the arrangement, and but for magnetic metals and some other magnets set the film's thinning and inner displacements and each slab's far face, which DFT holds as they are. r²SCAN+rVV10 in our DFT code (PAW, 480 eV, dipole correction) relaxed up to 6 Å on each side of the interface, and the same atoms of each slab alone, for up to three pairs of endings. The values are those of the pair with the highest work of separation less the cost of its two cuts, which is the potential's less what the bare slabs gain in DFT.", "check_against_measurements": {"summary": "The works were compared with published values for 30 pairs. The 6 pairs of solid elements, whose values rest on estimated surface energies, were 0.27 J/m² off (root mean square), but the 24 of a metal on a carbide, nitride or boride, mostly measured as liquid drops and then raised by 28% (the median by which the solid metals' calculated surface energies exceed their liquids' measured surface tensions), were 1.3 J/m² too high on average, and their differences hardly beat predicting none (1.15 against 1.26 J/m²). The work functions of 41 faces, nearly all of elements, were 0.31 eV off, and 0.11 eV too low on average. Works between other compounds, and the distance, are unchecked. About a fifth of the library was added after this comparison: most of its magnets, ordered alloys and semimetals, every crystal of over 24 atoms, and those with Pr, Nd or a noble gas.", "properties": {"work of separation": {"bar": "missed, with an error in a change of 1.18 J/m², against a bar of 0.45 and 1.44 for predicting no change", "least_change_taken_as_resolved": "1.45 J/m²"}, "contact potential": {"bar": "missed, with an error in a change of 0.41 eV, against a bar of 0.30 and 0.82 for predicting no change", "least_change_taken_as_resolved": "0.45 eV"}}}, "warnings": ["Nothing tests how far the two crystals would react in time, or whether this interface could be grown. Other faces, endings or oxygen contents can give very different values."], "substrate": {"formula": "Ta2Te3", "space_group": "C2/m", "lattice_lengths_A": [14.65, 3.519, 12.299], "face": "(20-1)", "cells_in_the_ending": 1, "outer_planes_before_relaxing": "Te, Te₂ at 0.8 Å, Ta at 1.9 Å, Ta at 2.3 Å", "on_the_relaxed_bare_face": "each element's outermost atom lies at a depth of 0.0 Å for Te and 2.0 Å for Ta", "bare_work_function_eV": 4.82}, "film": {"formula": "Ta4AlC3", "space_group": "P6_3/mmc", "lattice_lengths_A": [3.118, 3.118, 24.13], "face": "(0001)", "cells_in_the_ending": 1, "outer_planes_before_relaxing": "Ta, C at 1.2 Å, Ta at 2.5 Å", "on_the_relaxed_bare_face": "each element's outermost atom lies at a depth of 0.0 Å for Ta, 1.1 Å for C and 9.7 Å for Al", "note": "The lattice lengths are the unstrained crystal's, and the bare levels the strained film's.", "bare_work_function_eV": 4.92}, "fit": "17 cells of Ta₄AlC₃(0001) on 4 of Ta₂Te₃(20-1), with [5-720] along [1-32], in 144.6 Å² and 216 atoms; the film is strained by +2.9% and −1.8% in the plane and −0.3% along its normal", "values": {"work_of_separation_J_per_m2": 1.62, "shortest_distance_across_A": 2.68, "contact_potential_eV": 0.09}, "standard_errors": {}, "definitions": {"work_of_separation_J_per_m2": "The energy to part the interface into two relaxed slabs, with the film still strained.", "shortest_distance_across_A": "The shortest distance between an atom of the substrate and one of the film.", "contact_potential_eV": "The film's work function less the substrate's, on the bare faces that join."}, "search": ["the learned potential PET-MAD, with D3's dispersion, relaxed 32 placings of 2 pairs of endings, and has a work of separation of 2.06 J/m² for this one", "Ta₂Te₃ ends, before relaxing and in one cell of its face, in Te, Te₂ at 0.8 Å, Ta at 1.9 Å, Ta at 2.3 Å", "Ta₄AlC₃ ends, before relaxing and in one cell of its face, in Ta, C at 1.2 Å, Ta at 2.5 Å"], "other_endings": ["in the same DFT with Ta₄AlC₃ ending in Al, Ta at 2.2 Å, which ranks 0.60 J/m² behind: contact potential −0.40 eV and work of separation 1.03 J/m², with a bare work function of 4.42 eV for Ta₄AlC₃ and Al–Te nearest across (its joined cell's furthest atom, of Al, moved 0.26 Å)"], "bonding": "shortest distance across 2.68 Å (Ta–Te, the film's atom first); contacts within 1.17 times their covalent radii and 0.7 Å of both atoms' shortest: Ta–Te 15.2 per nm² at 2.68–3.54 Å", "structure": {"cell_A": [[-5.279, 10.27, 0.0], [-8.798, -10.27, 0.0], [0.0, 0.0, 38.4]], "symbols": "Te Te Te Ta Ta Ta Ta Te Te Te Te Te Te Ta Ta Ta Ta Te Te Te Te Te Te Ta Ta Ta Ta Te Te Te Te Te Te Ta Ta Ta Ta Te Te Te Te Te Te Ta Ta Ta Ta Te Te Te Te Te Te Ta Ta Ta Ta Te Te Te Te Te Te Ta Ta Ta Ta Te Te Te Te Te Te Ta Ta Ta Ta Te Te Te Al Ta C Ta C Ta C Ta Al Ta C Ta C Ta C Ta Al Ta C Ta C Ta C Ta Al Ta C Ta C Ta C Ta Al Ta C Ta C Ta C Ta Al Ta C Ta C Ta C Ta Al Ta C Ta C Ta C Ta Al Ta C Ta C Ta C Ta Al Ta C Ta C Ta C Ta Al Ta C Ta C Ta C Ta Al Ta C Ta C Ta C Ta Al Ta C Ta C Ta C Ta Al Ta C Ta C Ta C Ta Al Ta C Ta C Ta C Ta Al Ta C Ta C Ta C Ta Al Ta C Ta C Ta C Ta Al Ta C Ta C Ta C Ta", "substrate_atoms": 80, "positions_from_the_learned_potential_A": [[-5.28, -3.47, 7.2], [-3.52, -0.18, 7.96], [-8.8, 3.22, 8.04], [-8.8, 5.85, 9.15], [-5.28, -1.87, 9.5], [-8.81, 1.07, 9.87], [-10.56, 3.63, 10.18], [-5.28, -4.03, 11.29], [-3.52, -0.62, 11.41], [-8.8, 2.7, 12.13], [-3.52, -3.09, 14.55], [-8.84, 0.25, 15.17], [-10.59, 3.69, 15.21], [-5.27, -3.96, 16.52], [-3.52, -1.48, 16.83], [-10.56, 1.55, 17.06], [-8.81, 4.16, 17.28], [-3.54, -3.59, 18.77], [-5.33, -0.14, 18.64], [-10.59, 3.31, 19.24], [-7.04, 6.8, 7.2], [-5.28, 10.09, 7.96], [-5.28, 3.22, 8.04], [-5.28, 5.85, 9.15], [-1.76, -1.87, 9.5], [-5.29, 1.07, 9.87], [-7.04, 3.63, 10.18], [-7.04, 6.24, 11.29], [-5.28, 9.65, 11.41], [-5.28, 2.7, 12.13], [-5.28, 7.18, 14.55], [-5.26, 0.2, 15.18], [-7.04, 3.71, 15.19], [-7.03, 6.31, 16.56], [-5.25, 8.78, 16.86], [-7.05, 1.5, 16.97], [-5.29, 4.13, 17.31], [-5.23, 6.63, 18.76], [-1.75, -0.18, 18.74], [-7.05, 3.1, 19.17], [-3.52, 6.8, 7.2], [-10.56, -0.18, 7.96], [-1.76, 3.22, 8.04], [-10.56, -4.42, 9.15], [-12.32, -1.87, 9.5], [-1.77, 1.07, 9.87], [-3.52, 3.63, 10.18], [-3.52, 6.24, 11.29], [-10.56, -0.62, 11.41], [-1.76, 2.7, 12.13], [-10.56, -3.09, 14.55], [-1.74, 0.18, 15.26], [-3.53, 3.65, 15.24], [-3.51, 6.3, 16.54], [-10.55, -1.45, 16.79], [-3.52, 1.47, 17.06], [-10.6, -6.12, 17.34], [-10.52, -3.57, 18.7], [-12.28, -0.13, 18.7], [-3.54, 3.04, 19.27], [-8.8, -3.47, 7.2], [-7.04, -0.18, 7.96], [-7.04, -7.05, 8.04], [-7.04, -4.42, 9.15], [-8.8, -1.87, 9.5], [-12.32, 1.07, 9.87], [-8.8, -6.64, 10.18], [-8.8, -4.03, 11.29], [-7.04, -0.62, 11.41], [-7.04, -7.57, 12.13], [-7.04, -3.09, 14.55], [-12.34, 0.23, 15.24], [-8.85, -6.63, 15.25], [-8.81, -3.97, 16.51], [-7.07, -1.44, 16.76], [-8.8, -8.77, 17.12], [-7.07, -6.1, 17.3], [-7.05, -3.54, 18.68], [-8.81, -0.1, 18.63], [-8.84, -7.04, 19.29], [-13.72, -0.19, 31.2], [-12.02, -0.81, 29.01], [-12.4, 0.99, 27.82], [-13.71, -0.23, 26.54], [-12.02, -0.88, 25.23], [-12.41, 0.89, 23.94], [-13.72, -0.33, 22.62], [-12.02, -0.87, 21.44], [-7.51, -7.44, 31.2], [-11.09, 2.21, 29.01], [-6.19, -6.26, 27.82], [-7.5, -7.48, 26.54], [-11.1, 2.15, 25.24], [-6.21, -6.32, 23.96], [-7.51, -7.54, 22.67], [-11.06, 2.08, 21.6], [-6.57, -4.42, 31.2], [-4.88, -5.04, 29.01], [-5.26, -3.24, 27.82], [-6.57, -4.46, 26.54], [-4.89, -5.07, 25.24], [-5.25, -3.27, 23.9], [-6.54, -4.5, 22.65], [-4.88, -5.16, 21.5], [-3.57, -3.81, 31.2], [-7.16, 5.84, 29.01], [-7.54, 7.63, 27.82], [-3.57, -3.85, 26.54], [-7.15, 5.8, 25.23], [-7.53, 7.6, 23.9], [-3.56, -3.91, 22.63], [-7.17, 5.75, 21.47], [-2.64, -0.79, 31.2], [-6.23, 8.86, 29.01], [-1.33, 0.38, 27.82], [-2.64, -0.83, 26.54], [-6.22, 8.81, 25.22], [-1.34, 0.32, 23.9], [-2.64, -0.91, 22.57], [-6.23, 8.79, 21.4], [-1.71, 2.23, 31.2], [-8.81, -8.66, 29.01], [-9.19, -6.87, 27.82], [-1.71, 2.19, 26.54], [-8.82, -8.72, 25.23], [-9.22, -6.92, 23.94], [-1.71, 2.13, 22.6], [-8.78, -8.77, 21.51], [-9.58, -5.02, 31.2], [-7.88, -5.64, 29.01], [-8.26, -3.85, 27.82], [-9.57, -5.06, 26.54], [-7.9, -5.69, 25.24], [-8.25, -3.89, 23.91], [-9.55, -5.1, 22.62], [-7.85, -5.74, 21.53], [-8.64, -2.0, 31.2], [-6.95, -2.62, 29.01], [-7.33, -0.83, 27.82], [-8.64, -2.04, 26.54], [-6.94, -2.67, 25.23], [-7.32, -0.9, 23.88], [-8.63, -2.12, 22.59], [-6.95, -2.77, 21.41], [-5.64, -1.4, 31.2], [-3.95, -2.02, 29.01], [-4.33, -0.22, 27.82], [-5.64, -1.44, 26.54], [-3.94, -2.06, 25.22], [-4.31, -0.27, 23.88], [-5.62, -1.52, 22.58], [-3.94, -2.17, 21.4], [-4.71, 1.62, 31.2], [-3.02, 1.0, 29.01], [-3.4, 2.8, 27.82], [-4.71, 1.58, 26.54], [-3.02, 0.95, 25.22], [-3.4, 2.74, 23.9], [-4.7, 1.52, 22.58], [-3.0, 0.9, 21.42], [-3.78, 4.64, 31.2], [-2.09, 4.02, 29.01], [-11.26, -4.45, 27.82], [-3.78, 4.6, 26.54], [-2.1, 3.98, 25.23], [-11.25, -4.51, 23.89], [-3.78, 4.57, 22.6], [-2.06, 3.94, 21.46], [-11.65, -2.61, 31.2], [-9.95, -3.23, 29.01], [-10.33, -1.43, 27.82], [-11.64, -2.65, 26.54], [-9.95, -3.29, 25.23], [-10.32, -1.51, 23.89], [-11.65, -2.7, 22.6], [-9.98, -3.32, 21.43], [-10.71, 0.41, 31.2], [-9.02, -0.21, 29.01], [-9.4, 1.59, 27.82], [-10.71, 0.37, 26.54], [-9.01, -0.28, 25.24], [-9.39, 1.48, 23.96], [-10.7, 0.26, 22.66], [-9.0, -0.31, 21.43], [-7.71, 1.02, 31.2], [-6.02, 0.4, 29.01], [-6.4, 2.2, 27.82], [-7.71, 0.98, 26.54], [-6.01, 0.33, 25.22], [-6.37, 2.11, 23.93], [-7.68, 0.89, 22.64], [-5.99, 0.25, 21.43], [-6.78, 4.04, 31.2], [-5.09, 3.42, 29.01], [-5.47, 5.22, 27.82], [-6.78, 4.0, 26.54], [-5.08, 3.37, 25.23], [-5.45, 5.16, 23.91], [-6.81, 3.98, 22.68], [-5.14, 3.35, 21.51], [-5.85, 7.06, 31.2], [-4.16, 6.44, 29.01], [-4.53, 8.24, 27.82], [-5.85, 7.02, 26.54], [-4.15, 6.39, 25.23], [-4.53, 8.16, 23.89], [-5.86, 6.97, 22.6], [-4.19, 6.38, 21.44], [-9.78, 3.44, 31.2], [-8.09, 2.81, 29.01], [-8.47, 4.61, 27.82], [-9.78, 3.39, 26.54], [-8.08, 2.76, 25.24], [-8.48, 4.57, 23.95], [-9.8, 3.34, 22.72], [-8.1, 2.71, 21.61]], "relaxed_positions_A": [[-5.28, -3.47, 7.2], [-3.52, -0.18, 7.96], [-8.8, 3.22, 8.04], [-8.8, 5.85, 9.15], [-5.28, -1.87, 9.5], [-8.81, 1.07, 9.87], [-10.56, 3.63, 10.18], [-5.28, -4.03, 11.29], [-3.52, -0.62, 11.41], [-8.8, 2.7, 12.13], [-3.52, -3.09, 14.55], [-8.84, 0.22, 15.2], [-10.6, 3.63, 15.27], [-5.29, -3.97, 16.53], [-3.55, -1.51, 16.89], [-10.57, 1.51, 17.12], [-8.81, 4.16, 17.32], [-3.54, -3.62, 18.8], [-5.39, -0.15, 18.72], [-10.56, 3.34, 19.28], [-7.04, 6.8, 7.2], [-5.28, 10.09, 7.96], [-5.28, 3.22, 8.04], [-5.28, 5.85, 9.15], [-1.76, -1.87, 9.5], [-5.29, 1.07, 9.87], [-7.04, 3.63, 10.18], [-7.04, 6.24, 11.29], [-5.28, 9.65, 11.41], [-5.28, 2.7, 12.13], [-5.28, 7.18, 14.55], [-5.27, 0.16, 15.22], [-7.02, 3.67, 15.27], [-7.0, 6.3, 16.57], [-5.24, 8.75, 16.89], [-7.06, 1.47, 17.02], [-5.28, 4.11, 17.41], [-5.2, 6.62, 18.78], [-1.75, -0.27, 18.86], [-7.09, 3.05, 19.21], [-3.52, 6.8, 7.2], [-10.56, -0.18, 7.96], [-1.76, 3.22, 8.04], [-10.56, -4.42, 9.15], [-12.32, -1.87, 9.5], [-1.77, 1.07, 9.87], [-3.52, 3.63, 10.18], [-3.52, 6.24, 11.29], [-10.56, -0.62, 11.41], [-1.76, 2.7, 12.13], [-10.56, -3.09, 14.55], [-1.75, 0.15, 15.33], [-3.53, 3.56, 15.34], [-3.49, 6.28, 16.54], [-10.55, -1.47, 16.8], [-3.56, 1.38, 17.13], [-10.6, -6.13, 17.43], [-10.5, -3.56, 18.69], [-12.27, -0.21, 18.75], [-3.53, 3.0, 19.3], [-8.8, -3.47, 7.2], [-7.04, -0.18, 7.96], [-7.04, -7.05, 8.04], [-7.04, -4.42, 9.15], [-8.8, -1.87, 9.5], [-12.32, 1.07, 9.87], [-8.8, -6.64, 10.18], [-8.8, -4.03, 11.29], [-7.04, -0.62, 11.41], [-7.04, -7.57, 12.13], [-7.04, -3.09, 14.55], [-12.35, 0.2, 15.29], [-8.86, -6.71, 15.35], [-8.8, -3.99, 16.52], [-7.07, -1.45, 16.79], [-8.79, -8.84, 17.22], [-7.07, -6.1, 17.36], [-7.04, -3.52, 18.68], [-8.83, -0.13, 18.67], [-8.81, -7.05, 19.32], [-13.75, -0.23, 31.31], [-12.06, -0.85, 29.12], [-12.44, 0.95, 27.94], [-13.75, -0.27, 26.66], [-12.06, -0.9, 25.34], [-12.45, 0.89, 24.02], [-13.75, -0.33, 22.71], [-12.07, -0.89, 21.54], [-7.54, -7.48, 31.31], [-11.13, 2.17, 29.12], [-6.23, -6.3, 27.94], [-7.54, -7.52, 26.66], [-11.13, 2.12, 25.35], [-6.23, -6.34, 24.03], [-7.54, -7.57, 22.75], [-11.11, 2.05, 21.64], [-6.61, -4.46, 31.31], [-4.92, -5.08, 29.12], [-5.29, -3.28, 27.94], [-6.61, -4.5, 26.66], [-4.92, -5.11, 25.35], [-5.28, -3.3, 23.99], [-6.59, -4.53, 22.74], [-4.92, -5.2, 21.6], [-3.61, -3.85, 31.31], [-7.19, 5.79, 29.12], [-7.57, 7.59, 27.94], [-3.6, -3.9, 26.66], [-7.19, 5.77, 25.34], [-7.57, 7.56, 23.99], [-3.6, -3.93, 22.71], [-7.21, 5.74, 21.56], [-2.68, -0.83, 31.31], [-6.26, 8.82, 29.12], [-1.36, 0.34, 27.94], [-2.67, -0.87, 26.66], [-6.26, 8.78, 25.33], [-1.37, 0.31, 23.98], [-2.68, -0.92, 22.68], [-6.3, 8.77, 21.52], [-1.74, 2.19, 31.31], [-8.85, -8.7, 29.12], [-9.23, -6.91, 27.94], [-1.74, 2.15, 26.66], [-8.86, -8.74, 25.34], [-9.23, -6.94, 24.01], [-1.74, 2.12, 22.71], [-8.83, -8.79, 21.56], [-9.61, -5.06, 31.31], [-7.92, -5.68, 29.12], [-8.3, -3.89, 27.94], [-9.61, -5.1, 26.66], [-7.93, -5.72, 25.35], [-8.28, -3.91, 24.0], [-9.6, -5.12, 22.72], [-7.91, -5.78, 21.61], [-8.68, -2.04, 31.31], [-6.99, -2.66, 29.12], [-7.36, -0.87, 27.94], [-8.68, -2.08, 26.66], [-6.98, -2.7, 25.34], [-7.35, -0.91, 23.98], [-8.67, -2.13, 22.68], [-6.98, -2.81, 21.52], [-5.68, -1.44, 31.31], [-3.98, -2.06, 29.12], [-4.36, -0.26, 27.94], [-5.67, -1.48, 26.66], [-3.98, -2.09, 25.34], [-4.35, -0.3, 23.98], [-5.67, -1.54, 22.68], [-3.98, -2.18, 21.51], [-4.75, 1.58, 31.31], [-3.05, 0.96, 29.12], [-3.43, 2.76, 27.94], [-4.74, 1.54, 26.66], [-3.05, 0.93, 25.33], [-3.43, 2.73, 23.98], [-4.74, 1.51, 22.69], [-3.04, 0.9, 21.52], [-3.81, 4.6, 31.31], [-2.12, 3.98, 29.12], [-11.3, -4.49, 27.94], [-3.81, 4.56, 26.66], [-2.13, 3.95, 25.33], [-11.29, -4.52, 23.98], [-3.82, 4.55, 22.69], [-2.1, 3.92, 21.54], [-11.68, -2.65, 31.31], [-9.99, -3.27, 29.12], [-10.37, -1.47, 27.94], [-11.68, -2.69, 26.66], [-9.99, -3.31, 25.34], [-10.36, -1.52, 23.98], [-11.69, -2.72, 22.69], [-10.01, -3.35, 21.52], [-10.75, 0.37, 31.31], [-9.06, -0.25, 29.12], [-9.43, 1.55, 27.94], [-10.75, 0.33, 26.66], [-9.05, -0.3, 25.34], [-9.43, 1.49, 24.03], [-10.73, 0.25, 22.73], [-9.03, -0.32, 21.53], [-7.75, 0.98, 31.31], [-6.05, 0.36, 29.12], [-6.43, 2.15, 27.94], [-7.74, 0.94, 26.66], [-6.04, 0.31, 25.33], [-6.42, 2.11, 24.01], [-7.71, 0.86, 22.71], [-6.0, 0.24, 21.53], [-6.82, 4.0, 31.31], [-5.12, 3.38, 29.12], [-5.5, 5.18, 27.94], [-6.81, 3.96, 26.66], [-5.12, 3.34, 25.33], [-5.51, 5.14, 24.0], [-6.83, 3.94, 22.75], [-5.15, 3.34, 21.55], [-5.88, 7.02, 31.31], [-4.19, 6.4, 29.12], [-4.57, 8.2, 27.94], [-5.88, 6.98, 26.66], [-4.19, 6.36, 25.33], [-4.57, 8.15, 23.99], [-5.9, 6.95, 22.7], [-4.23, 6.36, 21.53], [-9.82, 3.39, 31.31], [-8.12, 2.77, 29.12], [-8.5, 4.57, 27.94], [-9.81, 3.35, 26.66], [-8.12, 2.73, 25.35], [-8.51, 4.55, 24.03], [-9.83, 3.31, 22.78], [-8.12, 2.69, 21.67]], "largest_force_eV_per_A": 0.032}, "run_times": ["structure search with the learned potential PET-MAD and D3 (216 atoms): 216 s on 16 vCPUs (AMD EPYC).", "r²SCAN+rVV10 relaxation of a slab in our DFT code, 5 runs (80 to 216 atoms): 87 to 1,366 s each on 16 vCPUs (AMD EPYC, Intel Xeon).", "r²SCAN+rVV10 single point of a slab in our DFT code, 2 runs (216 atoms): 448 to 518 s each on 60 vCPUs (Intel Xeon).", "r²SCAN+rVV10 single point of a slab in our DFT code, 3 runs (80 to 136 atoms): 71 to 182 s each on 16 vCPUs (AMD EPYC, Intel Xeon)."]}